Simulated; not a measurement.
{"formula": "Sc3AsTe2", "space_group": "C2/m", "property": "relaxed structure and formation energy", "method": {"name": "r²SCAN", "program": "dft", "known_error": "On compounds other than oxides and halides in our tests, it missed measured formation enthalpies by 0.06 eV per atom and volumes by 1.6% on average. Its competing phases and elements may have used any of our builds. Put on one zero, their energies agreed within 0.13 meV per atom in nine of ten, but about one magnetic run in fifty ended in another state."}, "notes": ["A learned potential took the relaxation's first steps, and DFT finished it. No distortion of lower symmetry was looked for, except any that an order of spins or orbitals brings, so the crystal may be unstable against one.", "The values with spin–orbit coupling rest on a further run, with no atom moved. All the others leave it out.", "The hull is built from a list of measured and predicted phases of these elements, in the same method. Most of those were relaxed by a learned potential and then loosely by DFT, which in a few left the potential's cell as it was.", "In our tests the cohesive energies of 22 transition metals missed by 0.4 eV per atom on average, and a compound carries its elements' errors in proportion.", "The states at the Fermi level are averaged over about 0.1 eV.", "A label such as Sc1 counts that element's sites, in the structure's order.", "The formation energy is relative to hcp Sc (ferromagnetic in r²SCAN, unlike the real metal; the moments lower that metal by about 40 meV per Sc atom), black As (not its usual form) and trigonal Te.", "Our list of phases has no other structure of this formula, so none was compared."], "structure": {"cell": {"a": 7.028, "b": 12.148, "c": 7.101, "beta": 109.28}, "sites": [["Sc", "4i", 0.286, 0, 0.7832], ["Sc", "8j", 0.2463, 0.3213, 0.7783], ["As", "4g", 0, 0.332, 0], ["Te", "2a", 0, 0, 0], ["Te", "2d", 0, 0.5, 0.5], ["Te", "4h", 0, 0.1599, 0.5]], "relaxed_in": "r²SCAN", "before_relaxation": {"source": "a calculated one from the Alexandria database", "space_group": "C2/m", "cell": {"a": 7.029, "b": 12.167, "c": 7.118, "beta": 109.28}, "sites": [["Sc", "4i", 0.2862, 0, 0.7837], ["Sc", "8j", 0.2459, 0.3214, 0.7776], ["As", "4g", 0, 0.3317, 0], ["Te", "2a", 0, 0, 0], ["Te", "2d", 0, 0.5, 0.5], ["Te", "4h", 0, 0.1591, 0.5]]}}, "values": {"formation_energy_eV_per_atom": -1.438, "energy_above_hull_meV_per_atom": 41, "cohesive_energy_eV_per_atom": 4.69, "band_gap_eV": 0.0, "states_at_fermi_level_per_eV_per_atom": 0.58, "unenhanced_sommerfeld_coefficient_mJ_per_K2_per_mol_of_atoms": 1.36, "density_g_per_cm3": 5.4, "volume_Å3_per_atom": 23.84, "magnetic_order": "none", "formation_energy_with_spin_orbit_eV_per_atom": -1.432, "band_gap_with_spin_orbit_eV": 0.0, "states_at_fermi_level_with_spin_orbit_per_eV_per_atom": 0.58, "dimensions_of_bonding": 3, "is_polar": false, "nearest_neighbours_Å": {"Sc–As": 2.7, "Sc–Te": 2.88}, "neighbours": {"Sc1": "2 As at 2.70 Å, 4 Te (1 at 2.88, 1 at 2.91 and 2 at 3.03 Å) and 1 Sc at 3.52 Å [ScAs₂Te₄ octahedron, angles 80 to 98°]", "Sc2": "2 As at 2.70 Å, 4 Te at 2.91 to 3.08 Å and 1 Sc at 3.58 Å [ScAs₂Te₄ octahedron, angles 82 to 97°]", "As": "6 Sc at 2.70 Å", "Te1": "6 Sc (2 at 2.91 and 4 at 2.92 Å)", "Te2": "6 Sc (2 at 2.88 and 4 at 3.06 Å)", "Te3": "6 Sc (2 at 2.91, 2 at 3.03 and 2 at 3.08 Å)"}, "lowest_mixture_of_other_formulas": [{"formula": "Sc2AsTe", "space_group": "P6_3/mmc", "share_of_atoms": 0.667, "formation_energy_eV_per_atom": -1.547, "structure_is_by_analogy": true}, {"formula": "ScTe", "space_group": "P6_3/mmc", "share_of_atoms": 0.333, "formation_energy_eV_per_atom": -1.342, "structure_is_from": "the Materials Project"}], "energy_above_that_mixture_meV_per_atom": 41}, "notes_on_the_results": {"notes": ["Through its 2 As and 4 Te, each Sc shares edges with 12 Sc, and corners with 6 Sc (Sc–As/Te–Sc 172 to 180°).", "The relaxed crystal is itself among the listed phases, one from Alexandria.", "No lower state came from starting with parallel or opposed spins. The first, coarse run had moments, which died in the relaxation."]}, "run_times": {"relaxation_and_ground_state": ["The learned potential PET-MAD, first guess at the structure, which DFT may not use (12 atoms): 12 s on 4 vCPUs (AMD EPYC).", "r²SCAN single point, 10 runs (12 atoms): from 14 s (32 k-points, spin-polarised) to 62 s (5×5×5 k-mesh, spin-polarised, light settings) on 4 vCPUs (Intel Xeon), summing to 5.7 min.", "r²SCAN single point, 2 runs (24 atoms, 75 k-points, spin-polarised, light settings): 14 to 24 s each on 16 vCPUs.", "r²SCAN relaxation, 2 runs (12 atoms, 135 k-points, spin-polarised, 4 steps): 4 s each on one H100 GPU.", "r²SCAN single point with band energies (12 atoms, 180 k-points, bands at 230 k-points): 20 s on 16 vCPUs (AMD EPYC).", "r²SCAN single point with density of states (12 atoms, 4×4×4 k-mesh, 8×8×8 k-mesh for the density of states): 7 s on 16 vCPUs (AMD EPYC).", "r²SCAN+SOC single point with density of states (12 atoms, 4×4×4 k-mesh, 8×8×8 k-mesh for the density of states): 44 s on 16 vCPUs (AMD EPYC).", "Together these used 53 vCPU-minutes and 8 s of an H100."]}}